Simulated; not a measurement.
{"formula": "LaScNi10", "space_group": "Pmmm", "property": "plasma frequency and Fermi velocity", "method": {"name": "r²SCAN", "program": "The DFT code and BoltzTraP2 26.3.1", "known_error": "In our tests on 28 metals, its plasma frequencies missed the measured ones by 13% in the median and were mostly too high, most of all in the magnets Fe and FeSn, at 1.7 and 2.6 times the measured."}, "notes": ["BoltzTraP2 interpolated the bands from 1440 irreducible k-points. The sums over the Fermi surface are at 300 K, without spin–orbit coupling. The plasma frequency is Drude's, unscreened. All electrons are taken to have one mean free path λ, which isn't calculated. Correlations that make electrons heavier are left out.", "These are the figures of the magnetic order that is given, and can change much with that order.", "The remaining notes are on the crystal's structure and ground state.", "r²SCAN can give a metal moments that are too large, or that the real one lacks, and can choose the wrong order."], "values": {"plasma_frequency_eV": 3.71, "rms_fermi_velocity_1e5_m_per_s": 3.12, "resistivity_times_mean_free_path_1e-16_ohm_m2": 12.9, "lowest_plasma_frequency_eV": 3.44, "highest_plasma_frequency_eV": 4.1, "resistivity_times_mean_free_path_along_best_axis_1e-16_ohm_m2": 10.4, "resistivity_times_mean_free_path_along_worst_axis_1e-16_ohm_m2": 15.1, "spin_polarisation_of_current_percent": 9}, "structure": {"cell": {"a": 3.932, "b": 4.816, "c": 8.398}, "sites": [["La", "1a", 0, 0, 0], ["Sc", "1g", 0, 0.5, 0.5], ["Ni", "1d", 0.5, 0, 0.5], ["Ni", "1f", 0.5, 0.5, 0], ["Ni", "2q", 0, 0, 0.3432], ["Ni", "2r", 0, 0.5, 0.1815], ["Ni", "4v", 0.5, 0.255, 0.2603]], "relaxed_in": "r²SCAN", "starting_structure": "a calculated one from the Alexandria database"}, "ground_state": {"method": "r²SCAN", "program": "dft", "energy_above_hull_meV_per_atom": 13, "magnetic_order": "ferromagnetic"}, "notes_on_the_results": {"notes": ["The plasma frequency is 4.10 eV along a, 3.57 along b and 3.44 along c, with a root mean square of 3.71.", "The resistivity times λ is 10.4 × 10⁻¹⁶ Ω m² along a, 14.3 along b and 15.1 along c, with a harmonic mean of 12.9.", "The mean plasma frequency is 2.74 eV for the majority spin and 2.51 eV for the minority spin, which add in squares. In these sums the two spins have 0.16 and 0.55 states per eV and atom, with root-mean-square velocities of 4.81 and 2.40 × 10⁵ m/s. With one relaxation time, the current's spin polarisation is 9%, in favour of the majority spin."]}, "run_times": {"this_property": ["r²SCAN single point with band energies, 11 runs (12 atoms, 550 k-points, spin-polarised): from 44 s (bands at 360 k-points) to 90 s (bands at 320 k-points) on 16 vCPUs (Intel Xeon), summing to 11 min.", "BoltzTraP2, band interpolation and Boltzmann transport, 4 runs (12 atoms): from 7 s (22 bands, 92 irreducible k-points) to 23 s (23 bands, 1,440 irreducible k-points) on 4 vCPUs (AMD EPYC), summing to 48 s.", "Together these used 2.9 vCPU-hours."]}}